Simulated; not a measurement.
{"formula": "Rb2Cr2O7", "space_group": "P-1", "property": "Bader charges", "method": {"name": "r²SCAN, with Bader's analysis of the density", "program": "our DFT code", "known_error": "In our tests on over 100 crystals, our DFT code's and VASP's mean charges of an element differed by 0.01 e in the median, and by about 0.3 e at most, in perchlorates, where our DFT code's match a calculation with all the electrons."}, "notes": ["Sites are numbered by element in the order of the structure's list, and are given only where an element's atoms differ by 0.05 e or more.", "A Bader charge is not an oxidation state: in a salt it's usually smaller, and in an alloy it also counts how the atoms share the space.", "Our own script averages the atoms' charges, and gives any maximum of the density on a bond between two like atoms of a non-metal or metalloid to those atoms.", "The remaining notes are on the crystal's structure and ground state.", "In a chromate or an alkali metal's vanadate, the gap in r²SCAN can be too wide, as four were by 15 to 23% in our tests."], "values": {"mean_charges_e": {"Rb": 0.91, "Cr": 2.17, "O": -0.88}, "charges_of_unlike_sites_e": {"O1": -0.86, "O2": -0.84, "O3": -0.87, "O4": -0.86, "O5": -0.85, "O6": -1.06, "O7": -0.82}, "mean_basin_volumes_Å3": {"Rb": 25.9, "Cr": 7.4, "O": 18.3}}, "structure": {"cell": {"a": 7.418, "b": 7.632, "c": 7.818, "alpha": 107.96, "beta": 92.58, "gamma": 109.47}, "sites": [["Rb", "2i", 0.117, 0.0006, 0.2512], ["Rb", "2i", 0.3088, 0.5932, 0.7376], ["Cr", "2i", 0.201, 0.512, 0.2395], ["Cr", "2i", 0.4194, 0.1368, 0.7837], ["O", "2i", 0.0287, 0.3325, 0.0902], ["O", "2i", 0.1113, 0.6549, 0.3745], ["O", "2i", 0.2675, 0.1684, 0.6528], ["O", "2i", 0.3123, 0.4256, 0.3547], ["O", "2i", 0.3242, 0.0952, 0.9548], ["O", "2i", 0.3687, 0.6451, 0.1279], ["O", "2i", 0.4806, 0.9564, 0.6746]], "relaxed_in": "r²SCAN", "starting_structure": "a measured one from the Crystallography Open Database"}, "ground_state": {"method": "r²SCAN", "program": "our DFT code", "energy_above_hull_meV_per_atom": 0, "magnetic_order": "none"}, "run_times": {"this_property": ["Our DFT code, r²SCAN single point with Bader charges (22 atoms, 100 k-points): 25 s on 16 vCPUs (AMD EPYC)."]}}